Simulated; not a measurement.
{"formula": "C8H6Br2Cu2N4", "space_group": "P2_1/c", "property": "refractive index and optical absorption", "method": {"name": "r²SCAN+rVV10 by independent particles, moved to HSE06's gap, without excitons, local fields, phonons or spin–orbit coupling", "program": "dft", "known_error": "In our tests on 54 crystals with direct gaps over 1.2 eV, it missed the refractive index measured below the gap by 3% on average, while Abbe numbers were about a quarter too high, and absorption near the edge was often only half the measured."}, "notes": ["The onsets share the error of HSE06's gap. In our tests on 80 compounds of Cu or Ag, HSE06 missed the measured gap by 0.35 eV on average, and was usually too narrow.", "Coordinates of k are in the reciprocal axes of the conventional cell.", "The remaining notes are on the crystal's structure and ground state.", "r²SCAN binds monovalent Cu in halides too weakly against divalent Cu and the metal, by 0.3 to 0.5 eV for each Cu atom in our tests against measurement. So it makes the real CuCl, CuBr and CuI unstable, and halides with less Cu too stable.", "r²SCAN+rVV10 puts Cu's and Ag's filled d levels too high, so such a compound's gap is typically 0.6 to 1.1 eV too narrow, and can close."], "caution": "Some of these results are doubtful; see the notes after them.", "values": {"refractive_index_at_long_wavelengths": 2.28, "electronic_permittivity": 5.19, "refractive_index_at_589_nm": 2.76, "refractive_index_at_589_nm_by_polarisation": {"at 45° from c": 1.92, "along b": 2.94, "at 21° from a": 3.25}, "birefringence_at_long_wavelengths": 0.589, "birefringence_at_589_nm": 1.331, "abbe_number": null, "onset_of_direct_absorption_at_1_per_μm_eV": 1.79, "onset_above_band_gap_eV": 0.11, "onset_of_direct_absorption_at_10_per_μm_eV": 1.83, "direct_absorption_at_589_nm_per_μm": 30, "efficiency_of_an_ideal_solar_cell_0.5_μm_thick_by_direct_absorption_percent": 25.3}, "structure": {"cell": {"a": 6.369, "b": 13.754, "c": 6.691, "beta": 113.04}, "sites": [["Cu", "4e", 0.0106, 0.2357, 0.2295], ["C", "4e", 0.1948, 0.5526, 0.2394], ["C", "4e", 0.3154, 0.6118, 0.922], ["C", "4e", 0.3384, 0.0069, 0.6847], ["C", "4e", 0.4145, 0.5255, 0.0272], ["N", "4e", 0.1183, 0.6383, 0.1438], ["N", "4e", 0.1693, 0.6647, 0.9741], ["H", "4e", 0.1377, 0.5327, 0.3668], ["H", "4e", 0.3523, 0.6419, 0.7896], ["H", "4e", 0.3893, 0.0754, 0.7696], ["Br", "4e", 0.2561, 0.172, 0.0566]], "relaxed_in": "r²SCAN+rVV10", "starting_structure": "a measured one from the Crystallography Open Database"}, "ground_state": {"method": "r²SCAN+rVV10", "program": "dft", "energy_above_hull_meV_per_atom": 294, "magnetic_order": "none"}, "notes_on_the_results": {"notes": ["Every transition is moved up by 0.89 eV, which makes the least direct gap 1.79 eV, as in HSE06. The band gap in HSE06 is 1.68 eV, and without phonons nothing is absorbed between the two.", "The transition across r²SCAN+rVV10's least direct gap, at a point near k = (0.14, 0, 0.36), is weak: its Kane energy 2|p|²/m is 0.05 eV, as a mean over polarisations. No transition at that point up to 3.0 eV higher has a mean Kane energy of 1 eV. But absorption is strong just above that gap, so the transition across the least direct gap doesn't describe the edge.", "The polarisations' onsets lie close together: their spread, from where one reaches 1 per μm to where all do, is 0.01 eV.", "Up to 9 eV, the mean ε₂, smoothed, has 6 peaks, of which the lowest in energy and the most prominent are 6.8 at 2.1 eV, 3.9 at 2.8 eV, 2.9 at 6.5 eV and 3.4 at 7.7 eV.", "Light of 589 nm lies above the direct gap, so the index there is the real part of a complex one, which we haven't tested and which can change fast with the wavelength. The mean index doesn't rise from 656 nm to 486, where it is 3.35 and 1.73, so it has no Abbe number.", "Sunlight (AM1.5G) offers 23.2 mA/cm² above the band gap of 1.68 eV, of which a film 500 nm thick on a mirror, with no reflection at its front, absorbs 20.0 by direct transitions. With only the radiative loss of a perfect absorber with that gap, a film's efficiency would be 25.3%. That is as uncertain as the absorption near the edge.", "The shift exceeds the gap that it corrects, so the strength of the absorption near the edge is uncertain. Local fields would lower the index and the absorption most for light polarised perpendicular to its layers. In our tests on four layered semiconductors, that index less the one within the layers was 0.2 to 0.6 too high, so a large birefringence may be half the real one, and a small one many times too small or of the wrong sign."]}, "run_times": {"this_property": ["HSE06 single point with band energies (44 atoms, 30 k-points, bands at 8 k-points): 1.8 min on 32 vCPUs (AMD EPYC).", "r²SCAN+rVV10 single point with independent-particle optics, 2 runs (44 atoms, 60 k-points): 44 s (1 k-point for the optics, 55 empty bands) and 9.8 min (121 empty bands) on 16 vCPUs (AMD EPYC).", "Together these used 3.7 vCPU-hours."]}}